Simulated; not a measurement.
{"formula": "CuBSe2", "space_group": "Pna2_1", "property": "point defect", "of": {"defect": "N on Se's site", "site": ["Se", "4a", 0.0577, 0.6044, 0.6558]}, "method": {"name": "r²SCAN supercell at one k-point, searched from several starting structures in PBEsol, corrected for its size, and set against HSE06's band edges", "program": "VASP 6.6.1, with our DFT code for the band edges and the permittivity, and pydefect 0.10.1 for the correction", "known_error": "Twenty-four acceptors' levels were 0.26 eV from measured ones on average, and mostly too deep; formation energies were 0.5 eV off for Schottky and Frenkel pairs, nearly all in halides, and a like calculation of neutral oxygen vacancies was 0.8 eV off."}, "notes": ["Charges from +1 to −1 were calculated, in a supercell of 64 atoms whose images lie 11.3 Å apart. There, at one mean-value k-point, away from Γ, VASP relaxed nine defect structures with PBEsol, and then, with r²SCAN, the best at each charge that the defect held. A relaxation stops, often at its first step in the second functional, once it is predicted to gain under 4 meV more in the first or 8 meV in the second, and that gain is counted. One that runs out of steps may have up to 50 meV left. The size correction (after Kumagai and Oba) uses a static permittivity of 9.3 to 9.8 by axis. Of two sites it is on the one that is lowest at a charge of −1, by 0.11 eV in PBEsol. Its other charges were started only there, and on another site its levels may differ.", "N₂ is taken as no richer than at 1000 K and 1 bar, and all else is at 0 K.", "The remaining notes are on the crystal's structure and ground state.", "r²SCAN puts Cu's and Ag's filled d levels too high, so such a compound's gap is typically 0.6 to 1.1 eV too narrow, and can close."], "caution": "Some of these results are doubtful; see the notes after them.", "values": {"host_band_gap_eV": 2.6, "stable_charges": [0, -1], "transition_levels": [{"charges": "0/-1", "above_valence_band_eV": 0.07, "below_conduction_band_eV": 2.54, "kind": "shallow acceptor"}], "formation_energy_with_fermi_level_at_valence_band_top_eV": {"0": 3.14, "-1": 3.21}, "formation_energy_with_fermi_level_in_mid_gap_eV": 1.91, "growth_for_these_energies": {"favours_the_defect": "most", "chemical_potentials_from_elements_at_0_K_eV": {"N": -2.39, "Se": -0.11}, "in_equilibrium_with": ["the phases into which the crystal would decompose, in its place", "solid BSe from our own calculations", "solid BN from the Materials Project"]}}, "structure": {"cell": {"a": 6.137, "b": 7.381, "c": 5.986}, "sites": [["Cu", "4a", 0.0876, 0.1257, 0], ["B", "4a", 0.0647, 0.6266, 0.0084], ["Se", "4a", 0.0577, 0.6044, 0.6558], ["Se", "4a", 0.1072, 0.144, 0.607]], "relaxed_in": "r²SCAN", "starting_structure": "a calculated one from the Alexandria database"}, "ground_state": {"method": "r²SCAN", "program": "our DFT code", "energy_above_hull_meV_per_atom": 44, "magnetic_order": "none"}, "notes_on_the_results": {"notes": ["Aligned by the mean electrostatic potential, HSE06's valence-band top lies 0.55 eV below r²SCAN's, and its conduction-band bottom 0.19 eV above r²SCAN's, whose gap is 1.86 eV with the supercell's settings. Unless it is said below, a deep level stays put while those edges move, so its depth changes by that edge's shift.", "The level (0/−1) is shallow: no deeper state of its hole was found by a search that began in PBEsol, and a hydrogen-like model with a calculated band mass of 0.45 free-electron masses binds it by roughly 0.068 eV.", "At a charge of −1, it has 2 B at 1.45 to 1.48 Å and 2 Cu at 2.06 to 2.11 Å, where Se had 2 B at 2.06 to 2.12 Å and 2 Cu at 2.37 Å, and lies 0.3 Å off the site.", "These energies put the crystal 44 meV per atom above its competing phases of other formulas, so it is taken as level with them, which narrows the chemical potentials' range or fixes them.", "Only the nearest neighbours are listed, so longer bonds may be left out. HSE06 often makes so wide a gap too narrow, by a few tenths of an eV or, in the widest, by over 2 eV, so levels may lie further from one edge or both than is given, and one just inside the true gap may be missed. The edges' error also passes into the formation energies of charged states, and of those with a shallow or localised carrier.", "Another form of this crystal is 2 meV per atom lower, so this one may be unstable to a distortion that this supercell can't hold."]}, "run_times": {"this_property": ["Our DFT code, r²SCAN single point (16 atoms, 36 k-points): 13 s on 4 vCPUs (AMD EPYC).", "Our DFT code, HSE06 single point with band energies (16 atoms, 32 k-points, bands at 4 k-points): 2.3 min on 16 vCPUs (AMD EPYC).", "Our DFT code, r²SCAN single point with band energies (16 atoms, 64 k-points, bands at 4 k-points): 21 s on 4 vCPUs (AMD EPYC).", "Our DFT code, r²SCAN DFPT Γ-point phonons, permittivity and Born charges with their ground state (16 atoms, 72 k-points, further k-points of its own for the field's response): 2.1 min on 16 vCPUs (AMD EPYC).", "pydefect, finite-size charge corrections, 8 runs: 2 to 3 s each on 4 vCPUs (AMD EPYC), summing to 18 s.", "Its runs, timed or not, include those on the perfect crystal, and any on an element, but not those behind its hull of competing phases."]}}